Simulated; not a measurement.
{"material": "amorphous Si₆₅H₂₂N₇C₆ at 2.010 g/cm³", "family": "covalent amorphous films", "design": {"base": "Si", "second": "N", "second_percent": 7, "third": "C", "third_percent": 6, "fourth": "H", "fourth_percent": 22, "packing": 87}, "nominal_atomic_percent": {"C": 6.0, "H": 22.0, "N": 7.0, "Si": 65.0}, "method": "One cell of this glass, which learned potentials quenched from the melt and DFT then relaxed. One cell's values scatter about the glass's. Springs hindered gas molecules from forming while it was hot, and where there is Si they also hinder any O from bonding to C or H. The density is an input. So fast a quench leaves far more dangling bonds than a real film has, and the composition may really crystallise or unmix. VASP then calculated the cells in r²SCAN+rVV10 at one k-point, without spin. A cell counts as relaxed if no force is over 0.15 eV/Å. A learned potential proposes how the ions follow a strain or a field, and directions in which it slides are pinned. That can leave one cell's modulus a fifth too high. The moduli are Voigt's averages, an upper bound. Neighbours are counted within 0.4 Å of the sum of their covalent radii but not across four-membered rings, and their means are over the atoms other than hydrogen. The mean bond length averages each kind of bond's median, and leaves out bonds to hydrogen. The formation energy is from the elements' crystals and molecules, whose runs had their own cutoff and k-meshes, with no correction. The electrons' responses are plain r²SCAN's. The spectrum is of independent electrons on a finer mesh, with the empty bands raised by HSE06's shift. The index is at 633 nm, from ε∞ in a finite field, with that spectrum's dispersion. A defect's absorption can pull a cell's index below √ε∞.", "check_against_measurements": {"summary": "Against measurements on deposited films, at their measured densities, this method's mean error, and its root-mean-square error in a change, were: Young's modulus 15% high and 31% (9 cases, and 4 with no value); index 31% high and 76% (10 cases, and 7 with no value); dielectric constant κ 4% low and 23% (13 cases, and 1 with no value). Over amorphous materials of all sorts, they were 1% high and 2% for 50 bond lengths, and 1% high and 13% for 53 coordination numbers. The index did no better than predicting no change. No formation energy or thermal conductivity was compared.", "properties": {"Young's modulus": {"bar": "missed, with an error in a change of 31%, against a bar of 22% and 143% for predicting no change", "least_change_taken_as_resolved": "37%"}, "dielectric constant κ": {"bar": "missed, with an error in a change of 23%, against a bar of 15% and 40% for predicting no change", "least_change_taken_as_resolved": "27%"}, "mean bond length": {"bar": "missed, with an error in a change of 2.7% among films, against a bar of 2% and 22% for predicting no change", "least_change_taken_as_resolved": "4%"}, "mean coordination number": {"bar": "missed, with an error in a change of 13% (15% among films), against a bar of 10% and 69% for predicting no change", "least_change_taken_as_resolved": "17%"}}, "failed": {"refractive index": "an error in a change of 76%, against a bar of 3.5% and 18% for predicting no change"}}, "caution": "Some of these results are doubtful; see the notes after them.", "atoms_in_the_cell": {"C": 7, "H": 26, "N": 8, "Si": 76}, "density_g_per_cm3": 2.01, "youngs_modulus_gpa": 82.346, "mean_coordination": 3.846, "mean_bond_length_angstrom": 2.244, "formation_energy_ev_per_atom": 0.068, "pressure_gpa": -1.131, "bulk_modulus_gpa": 49.181, "shear_modulus_gpa": 33.722, "failures": [], "structure_from_the_learned_potential": {"cubic_cell_side_angstrom": 12.487, "positions_angstrom": {"C": [[6.695, 6.738, 10.622], [7.141, 3.657, 9.251], [9.226, 0.931, 10.089], [6.292, 2.45, 9.72], [10.112, 0.818, 11.1], [6.369, 2.868, 0.774], [9.647, 1.214, 12.478]], "H": [[3.232, 3.193, 10.713], [10.146, 2.164, 0.232], [4.423, 4.898, 9.628], [0.628, 0.833, 10.706], [6.286, 6.623, 9.62], [1.117, 4.826, 10.578], [6.197, 6.049, 11.305], [12.009, 2.654, 11.052], [7.764, 6.547, 10.605], [7.595, 9.579, 11.673], [5.935, 1.934, 0.42], [7.254, 2.658, 1.375], [6.782, 1.887, 10.508], [8.584, 1.463, 12.428], [5.365, 2.81, 10.17], [5.306, 12.481, 10.449], [6.647, 3.498, 12.418], [7.475, 11.403, 2.88], [7.613, 5.078, 1.35], [9.686, 6.362, 11.2], [4.065, 7.04, 10.452], [7.913, 3.92, 9.981], [6.526, 7.763, 10.943], [6.505, 4.535, 9.156], [8.194, 1.102, 10.35], [5.643, 3.396, 1.391]], "N": [[12.087, 11.051, 10.726], [7.013, 1.972, 6.961], [7.171, 12.258, 5.188], [11.509, 0.696, 8.708], [9.157, 12.439, 7.256], [6.288, 12.279, 7.903], [9.589, 2.748, 7.768], [3.388, 0.929, 12.02]], "Si": [[4.859, 0.189, 2.743], [0.312, 3.617, 7.651], [11.973, 10.257, 7.228], [3.709, 2.396, 7.664], [7.126, 0.942, 3.863], [11.931, 11.688, 1.613], [5.768, 7.008, 3.209], [3.544, 4.762, 8.439], [0.552, 10.363, 9.417], [3.99, 9.658, 8.376], [12.443, 3.068, 4.207], [0.323, 6.682, 4.975], [0.048, 7.811, 12.219], [6.115, 10.524, 7.682], [7.974, 3.347, 7.599], [7.514, 4.649, 5.671], [8.014, 9.5, 8.651], [0.039, 10.315, 12.294], [1.294, 5.053, 9.109], [11.481, 1.166, 5.223], [3.739, 5.753, 2.998], [3.477, 8.399, 10.327], [12.475, 11.542, 5.267], [10.535, 3.605, 2.948], [5.566, 8.983, 1.669], [4.152, 6.313, 6.668], [10.16, 6.432, 7.777], [10.557, 6.526, 12.406], [5.131, 10.439, 3.483], [2.653, 11.433, 9.148], [2.233, 10.365, 0.798], [2.286, 11.994, 5.355], [9.217, 7.712, 1.5], [8.21, 7.752, 7.034], [3.211, 1.224, 4.043], [3.003, 0.13, 1.061], [9.572, 10.664, 7.243], [0.966, 5.947, 1.142], [4.178, 2.748, 5.451], [8.793, 9.366, 5.407], [0.056, 1.318, 7.448], [7.536, 0.278, 6.774], [6.349, 6.69, 5.782], [11.549, 4.579, 0.946], [7.675, 9.279, 0.653], [9.116, 5.113, 4.055], [10.598, 4.142, 7.383], [2.729, 4.245, 1.354], [3.173, 9.907, 4.654], [1.684, 7.01, 3.055], [0.027, 6.932, 8.515], [2.262, 0.538, 7.497], [7.796, 6.11, 2.409], [1.721, 2.578, 2.82], [4.149, 9.781, 12.176], [2.728, 2.599, 11.977], [5.755, 1.421, 8.232], [11.788, 0.262, 10.392], [12.062, 10.204, 3.388], [1.707, 9.324, 2.889], [3.988, 12.077, 11.022], [0.682, 8.205, 6.703], [8.597, 10.853, 2.05], [6.448, 2.653, 5.302], [9.883, 9.253, 3.256], [9.567, 1.453, 3.502], [1.048, 4.565, 5.631], [0.314, 2.782, 12.308], [9.866, 1.087, 8.368], [3.039, 8.471, 6.576], [0.823, 1.046, 1.36], [6.716, 10.538, 5.254], [1.069, 8.215, 10.166], [10.672, 5.907, 5.524], [9.898, 0.177, 1.553], [3.33, 4.827, 5.076]]}}, "structure_relaxed_by_dft": {"cubic_cell_side_angstrom": 12.487, "positions_angstrom": {"C": [[6.528, 6.323, 11.269], [7.149, 3.715, 9.2], [9.255, 1.001, 10.065], [6.311, 2.504, 9.702], [10.152, 0.883, 11.072], [6.359, 2.82, 0.791], [9.698, 1.275, 12.453]], "H": [[3.268, 3.127, 10.647], [10.231, 2.203, 0.236], [4.422, 4.909, 9.616], [0.665, 0.892, 10.637], [6.555, 6.734, 10.257], [1.141, 4.899, 10.557], [5.812, 5.501, 11.322], [12.077, 2.696, 10.964], [7.521, 5.971, 11.546], [7.533, 9.522, 11.633], [5.947, 1.886, 0.403], [7.302, 2.626, 1.306], [6.812, 1.97, 10.504], [8.641, 1.562, 12.4], [5.382, 2.868, 10.156], [5.361, 12.457, 10.395], [6.529, 3.526, 12.464], [7.491, 11.489, 2.82], [7.63, 5.058, 1.33], [9.695, 6.459, 11.166], [4.119, 7.057, 10.349], [7.908, 4.008, 9.935], [6.212, 7.108, 11.96], [6.5, 4.59, 9.079], [8.226, 1.184, 10.345], [5.655, 3.259, 1.503]], "N": [[12.131, 11.082, 10.714], [7.01, 1.988, 6.946], [7.168, 12.257, 5.184], [11.521, 0.701, 8.669], [9.157, 12.449, 7.238], [6.278, 12.289, 7.889], [9.602, 2.75, 7.692], [3.431, 0.896, 11.989]], "Si": [[4.865, 0.208, 2.735], [0.312, 3.651, 7.626], [11.963, 10.284, 7.217], [3.71, 2.426, 7.671], [7.148, 0.943, 3.863], [11.953, 11.71, 1.598], [5.763, 7.004, 3.166], [3.545, 4.788, 8.419], [0.582, 10.383, 9.388], [3.991, 9.668, 8.313], [12.463, 3.13, 4.189], [0.301, 6.684, 4.933], [0.074, 7.84, 12.191], [6.132, 10.528, 7.679], [7.989, 3.371, 7.557], [7.507, 4.658, 5.626], [8.013, 9.503, 8.702], [0.051, 10.331, 12.284], [1.292, 5.095, 9.076], [11.491, 1.196, 5.162], [3.743, 5.733, 2.971], [3.501, 8.407, 10.266], [12.458, 11.556, 5.238], [10.546, 3.653, 2.935], [5.566, 9.022, 1.643], [4.153, 6.331, 6.638], [10.152, 6.435, 7.714], [10.56, 6.56, 12.384], [5.134, 10.46, 3.461], [2.671, 11.447, 9.11], [2.222, 10.365, 0.806], [2.276, 12.018, 5.335], [9.201, 7.729, 1.477], [8.183, 7.816, 7.027], [3.194, 1.25, 4.012], [3.001, 0.138, 1.042], [9.538, 10.657, 7.228], [0.965, 5.942, 1.115], [4.171, 2.747, 5.447], [8.798, 9.378, 5.359], [0.056, 1.357, 7.417], [7.531, 0.291, 6.766], [6.359, 6.709, 5.776], [11.534, 4.589, 0.899], [7.67, 9.298, 0.616], [9.101, 5.146, 4.023], [10.6, 4.153, 7.233], [2.744, 4.225, 1.303], [3.171, 9.927, 4.618], [1.699, 6.992, 3.035], [0.025, 6.971, 8.463], [2.267, 0.563, 7.474], [7.794, 6.112, 2.369], [1.696, 2.589, 2.775], [4.122, 9.782, 12.156], [2.777, 2.571, 11.936], [5.763, 1.434, 8.231], [11.816, 0.293, 10.366], [12.052, 10.205, 3.368], [1.696, 9.311, 2.873], [4.034, 12.066, 10.967], [0.666, 8.233, 6.642], [8.595, 10.899, 1.99], [6.43, 2.658, 5.281], [9.854, 9.287, 3.215], [9.579, 1.479, 3.454], [1.09, 4.592, 5.623], [0.336, 2.815, 12.249], [9.875, 1.109, 8.337], [3.021, 8.482, 6.53], [0.817, 1.073, 1.286], [6.702, 10.53, 5.244], [1.094, 8.229, 10.128], [10.677, 5.886, 5.488], [9.922, 0.204, 1.512], [3.352, 4.829, 5.052]]}}, "notes_on_the_results": {"known_limit": "A later test found that the cells of amorphous Si₆₅H₂₂N₇C₆ at 2.010 g/cm³ (a packing of 87) have partly unmixed. On average, Si is 89% of the atoms in a cell's richer half and 44% in the other, where a random mix would give about 72% and 58%. The means over the cells may therefore depend on their size, and needn't be a uniform film's. "}, "run_times": ["melt and quenches on learned NEPs in LAMMPS, and an anneal on PET-MAD-S 1.6, 6 runs (117 to 118 atoms): 4,382 to 6,658 s each on 4 vCPUs (AMD EPYC, Intel Xeon).", "r²SCAN+rVV10 relaxation in VASP, 6 runs (117 to 118 atoms): 613 to 1,630 s each on 16 vCPUs (AMD EPYC, Intel Xeon).", "r²SCAN response to a field in VASP, 3 runs (117 to 118 atoms): 2,498 to 3,661 s each on 16 vCPUs (AMD EPYC).", "r²SCAN+rVV10 force constants in VASP, 3 runs (117 to 118 atoms): 713 to 2,418 s each on 16 vCPUs (AMD EPYC, Intel Xeon).", "r²SCAN+rVV10 elastic constants in VASP, 6 runs (117 to 118 atoms): 909 to 3,397 s each on 16 vCPUs (AMD EPYC, Intel Xeon).", "HSE06 levels in VASP, 4 runs (117 to 118 atoms): 124 to 178 s each on 16 vCPUs (AMD EPYC, Intel Xeon).", "r²SCAN optical spectrum in VASP, 4 runs (117 to 118 atoms): 571 to 1,018 s each on 16 vCPUs (AMD EPYC).", "r²SCAN response to a field in VASP, with no result: 3,654 s on 16 vCPUs (Intel Xeon)."]}